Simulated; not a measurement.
{"material": "amorphous SiO₂/largely crystalline HfO₂ with an oxide layer of Th", "family": "dipole layers between amorphous silica and largely crystalline hafnia", "design": {"dopant": "Th", "codopant": null, "share": 50}, "added_cations_1e14_per_cm2": {"Th": 7.26}, "method": "Learned potentials made this structure. NEP89 quenched the two films, and PET-MAD relaxed them, and then, with every mass set to 25 u, melted the middle of the stack at 5000 K, held it at 3200 K for 4.5 ps, cooled it to 1400 K in 9 ps and then to 100 K, and relaxed it. r²SCAN at 500 eV (PAW, Γ point, dipole correction) then relaxed it for up to 12 steps, towards 0.12 eV/Å. Atoms tagged 0 stayed where the potentials put them, and those tagged 2 moved as one body. The undoped stacks' and crystalline oxides' values were calculated beforehand in the DFT code, with the same PAW files. A threshold shift is the vacuum step of a blank, which is the same stack with a layer of HfO₂, less this stack's.", "check_against_measurements": "This method missed its check: for six elements, differences between mean shifts were 0.32 V off, where 0.25 was allowed and predicting no change gives 0.44. That supports a large change's direction, and not its size. The other quantities are unchecked. No measured shift was compared for Th.", "limits": "There is no silicon channel, gate metal or fixed charge, and the layer was put at the interface by hand. The potentials have no explicit long-range electrostatics. PET-MAD's energies favour large dipoles more than r²SCAN's do, so it probably exaggerates differences between layers. The slab's free faces can set its gap. The melt's height is fixed by an assumed volume for each oxide, which the added thickness mostly repeats.", "note": "This is one small glass. Its step scatters from glass to glass by 0.6 to 1.2 V, depending on the layer, so only the mean of many is a prediction. A state's shares are as the DFT code divides it among the atoms, and another division would give other shares.", "zero_of_the_shifts": "The blank only adds HfO₂ to HfO₂, which should shift nothing, yet its vacuum step lies 0.26 ± 0.05 V from that of the stack with no layer, for an unknown cause. So the zero of these shifts is unsure by about that much, and those from the blank were mostly more negative than the measured ones.", "threshold_shift_of_all_cells_V": {"mean": -0.469, "standard_error": 0.066, "cells": 127, "mean_from_the_stack_with_no_layer": -0.197}, "r2SCAN": {"vacuum_step_hafnia_less_silica_eV": -1.016, "slab_gap_eV": 4.437, "highest_filled_state_shares": {"Si": 0.01, "O": 0.93, "Hf": 0.02, "Th": 0.05}, "lowest_empty_state_shares": {"Si": 0.0, "O": 0.41, "Hf": 0.56, "Th": 0.03}, "threshold_shift_V": -1.126, "largest_force_left_eV_per_angstrom": 0.394, "dopants": {"Th": {"effective_coordination_number": 5.97, "oxygen_bond_angstrom": 2.364, "share_of_its_oxygens_on_Si": 0.38, "share_of_its_oxygens_on_Hf": 0.5}}, "Si_O_Si_bridges": 42, "oxygens_on_one_Si": 12, "O_O_bonds": 0}, "structure_from_the_learned_potentials": {"cell_angstrom": [10.5, 10.5, 30.0], "elements": "Si Si O O O Si O Si Si O O Si O O Si O O O O O O Si O O Si Si Si Si O O O Si O O O O Si O Si O O O O O Si O O O Si O O Si O Si O O Si O O O Si O Si O O O O O Si O Si O Hf O Hf O O O O O O O O O Hf Hf Hf Hf O O O O O O O Hf Hf Hf O O O O O Hf Hf O O O O Hf O Hf O O O Hf O Hf Hf O Hf O O Hf O O O O Hf Hf Hf O Hf O O O O O Hf O Hf O O O O Th O O Th Th O Th O O O O O O Th Th O O Th O Th O O O", "tags": "110100111011100001001011010000100110001000000011011111000101111100111011111111111121212121222112112221222221222212122122121212212121112121111222111111111111111111111111", "positions_angstrom": [[8.703, 4.795, 13.418], [5.807, 7.59, 9.825], [6.332, 1.3, 5.495], [6.668, 2.414, 11.1], [5.314, 8.679, 8.703], [4.929, 1.329, 6.349], [1.332, 3.134, 11.695], [7.429, 3.868, 10.76], [1.733, 0.64, 13.685], [9.841, 3.925, 7.222], [6.8, 2.242, 15.838], [9.331, 0.732, 12.505], [2.559, 4.951, 13.113], [1.359, 10.039, 5.742], [8.41, 9.022, 7.69], [3.289, 8.158, 5.922], [5.456, 6.79, 6.719], [8.483, 4.37, 11.86], [3.045, 9.826, 7.935], [9.927, 9.384, 7.26], [4.485, 6.761, 10.347], [8.284, 3.799, 7.684], [1.507, 0.795, 10.347], [2.189, 10.014, 14.771], [10.483, 0.13, 6.387], [9.82, 7.483, 13.142], [7.74, 1.018, 6.27], [6.879, 6.454, 7.413], [4.402, 2.863, 6.429], [0.426, 1.409, 7.257], [0.321, 0.223, 12.969], [3.821, 6.833, 6.701], [3.861, 0.31, 5.659], [4.293, 2.686, 18.86], [9.458, 3.602, 14.174], [8.003, 7.577, 7.084], [0.567, 2.962, 7.649], [3.082, 6.84, 8.18], [0.622, 2.126, 10.639], [7.867, 2.301, 7.256], [8.279, 9.181, 9.282], [9.19, 0.723, 5.516], [6.716, 6.516, 9.032], [3.444, 5.372, 6.075], [4.472, 10.071, 8.708], [1.948, 3.514, 7.074], [8.505, 1.005, 13.847], [4.113, 0.092, 10.197], [2.856, 9.693, 6.305], [6.048, 4.655, 11.302], [9.683, 1.813, 11.311], [3.506, 5.815, 9.379], [6.653, 8.233, 11.033], [5.381, 2.536, 15.11], [8.104, 3.951, 9.276], [0.556, 2.949, 9.267], [3.469, 4.04, 7.024], [9.21, 7.799, 11.649], [7.447, 10.14, 7.052], [9.316, 8.45, 17.111], [5.469, 3.216, 11.937], [2.89, 0.639, 12.526], [2.595, 4.108, 11.74], [3.914, 3.212, 11.471], [3.98, 4.497, 8.53], [5.157, 0.792, 7.883], [2.492, 5.317, 10.563], [8.396, 10.182, 11.7], [2.72, 10.462, 11.051], [7.414, 4.981, 6.988], [8.182, 8.839, 10.894], [2.447, 8.879, 11.183], [7.708, 6.498, 20.322], [1.028, 2.488, 18.815], [6.029, 9.242, 19.257], [4.308, 8.298, 13.765], [7.597, 7.862, 18.855], [4.368, 10.42, 18.744], [5.994, 7.922, 20.858], [6.688, 9.36, 16.088], [7.41, 5.257, 18.313], [9.408, 5.435, 20.264], [2.512, 9.596, 24.496], [4.311, 7.94, 18.912], [2.51, 2.912, 22.97], [2.533, 3.907, 19.11], [6.009, 8.161, 22.976], [9.492, 9.098, 19.093], [4.26, 6.758, 22.49], [6.026, 2.69, 20.807], [9.511, 9.592, 24.501], [7.76, 9.28, 22.683], [2.509, 1.536, 24.443], [9.532, 2.61, 20.728], [7.6, 5.564, 14.312], [4.262, 0.247, 24.068], [2.565, 9.159, 19.149], [7.838, 1.325, 20.338], [2.51, 6.786, 24.446], [0.76, 9.279, 22.68], [0.763, 6.758, 22.489], [6.064, 0.161, 20.655], [0.76, 4.029, 22.678], [6.01, 2.913, 22.971], [7.761, 0.245, 24.069], [2.508, 4.344, 24.497], [7.759, 6.76, 22.49], [2.597, 5.374, 20.58], [4.259, 1.508, 22.487], [7.761, 5.496, 24.069], [0.763, 1.508, 22.485], [9.51, 2.912, 22.97], [0.941, 5.161, 18.774], [6.012, 4.341, 24.5], [9.989, 5.86, 13.266], [4.26, 5.496, 24.071], [7.762, 1.508, 22.486], [3.914, 5.48, 16.486], [0.761, 5.495, 24.068], [9.511, 6.783, 24.443], [0.718, 1.253, 20.398], [4.261, 4.03, 22.682], [2.525, 7.884, 20.82], [9.51, 8.162, 22.974], [2.533, 0.151, 20.539], [4.264, 9.282, 22.679], [9.51, 1.532, 24.439], [2.321, 3.798, 16.884], [2.512, 8.162, 22.973], [4.278, 1.293, 20.36], [0.761, 0.247, 24.066], [4.218, 5.21, 18.51], [4.248, 6.553, 20.372], [2.299, 6.38, 15.615], [6.01, 9.59, 24.505], [0.73, 10.411, 18.719], [9.511, 4.342, 24.498], [2.553, 2.668, 20.83], [5.99, 3.877, 19.106], [7.783, 10.41, 18.693], [0.762, 6.478, 20.328], [6.012, 1.53, 24.438], [7.761, 4.03, 22.68], [6.008, 6.781, 24.446], [4.817, 3.94, 15.718], [8.265, 0.646, 15.98], [9.769, 5.596, 16.421], [2.54, 9.254, 17.086], [0.711, 8.298, 15.933], [0.788, 4.319, 15.104], [9.079, 8.042, 14.477], [9.51, 4.042, 18.342], [9.499, 0.09, 20.561], [10.452, 10.487, 16.017], [5.288, 6.903, 16.232], [1.609, 2.038, 14.533], [9.475, 7.887, 20.767], [0.826, 7.886, 18.857], [2.886, 7.298, 12.618], [4.476, 9.394, 15.662], [7.597, 2.637, 18.761], [10.159, 2.602, 16.592], [7.697, 6.907, 16.189], [5.971, 5.355, 20.506], [1.557, 1.298, 16.785], [4.476, 1.189, 15.384], [5.548, 2.836, 13.492], [0.874, 7.917, 13.437]]}, "structure_after_r2SCAN": {"cell_angstrom": [10.5, 10.5, 30.0], "elements": "Si Si O O O Si O Si Si O O Si O O Si O O O O O O Si O O Si Si Si Si O O O Si O O O O Si O Si O O O O O Si O O O Si O O Si O Si O O Si O O O Si O Si O O O O O Si O Si O Hf O Hf O O O O O O O O O Hf Hf Hf Hf O O O O O O O Hf Hf Hf O O O O O Hf Hf O O O O Hf O Hf O O O Hf O Hf Hf O Hf O O Hf O O O O Hf Hf Hf O Hf O O O O O Hf O Hf O O O O Th O O Th Th O Th O O O O O O Th Th O O Th O Th O O O", "tags": "110100111011100001001011010000100110001000000011011111000101111100111011111111111121212121222112112221222221222212122122121212212121112121111222111111111111111111111111", "positions_angstrom": [[8.756, 4.682, 13.365], [5.802, 7.582, 9.821], [6.332, 1.3, 5.495], [6.585, 2.343, 10.938], [5.314, 8.679, 8.703], [4.929, 1.329, 6.349], [1.306, 3.15, 11.675], [7.402, 3.781, 10.73], [1.844, 0.59, 13.506], [9.841, 3.925, 7.222], [6.796, 2.066, 15.583], [9.411, 0.643, 12.449], [2.67, 4.965, 12.985], [1.359, 10.039, 5.742], [8.41, 9.022, 7.69], [3.289, 8.158, 5.922], [5.456, 6.79, 6.719], [8.462, 4.163, 11.861], [3.045, 9.826, 7.935], [9.927, 9.384, 7.26], [4.488, 6.734, 10.346], [8.284, 3.799, 7.684], [1.54, 0.797, 10.248], [2.417, 9.815, 14.346], [10.483, 0.13, 6.387], [9.911, 7.36, 12.948], [7.74, 1.018, 6.27], [6.879, 6.454, 7.413], [4.402, 2.863, 6.429], [0.426, 1.409, 7.257], [0.428, 0.137, 12.828], [3.821, 6.833, 6.701], [3.861, 0.31, 5.659], [4.7, 2.896, 18.503], [9.562, 3.536, 14.145], [8.003, 7.577, 7.084], [0.567, 2.962, 7.649], [3.082, 6.84, 8.18], [0.64, 2.1, 10.611], [7.867, 2.301, 7.256], [8.279, 9.181, 9.282], [9.19, 0.723, 5.516], [6.716, 6.516, 9.032], [3.444, 5.372, 6.075], [4.472, 10.071, 8.708], [1.948, 3.514, 7.074], [8.66, 0.966, 13.806], [4.171, 0.134, 10.17], [2.856, 9.693, 6.305], [6.05, 4.599, 11.284], [9.704, 1.721, 11.246], [3.494, 5.816, 9.366], [6.66, 8.205, 11.027], [5.387, 2.523, 14.955], [8.104, 3.951, 9.276], [0.556, 2.949, 9.267], [3.469, 4.04, 7.024], [9.259, 7.685, 11.478], [7.447, 10.14, 7.052], [9.615, 8.62, 16.817], [5.394, 3.138, 11.78], [2.971, 0.778, 12.358], [2.578, 4.13, 11.607], [3.868, 3.228, 11.246], [3.98, 4.497, 8.53], [5.157, 0.792, 7.883], [2.404, 5.325, 10.456], [8.442, 10.072, 11.73], [2.76, 10.485, 10.965], [7.414, 4.981, 6.988], [8.198, 8.773, 10.864], [2.526, 8.911, 11.162], [8.093, 6.717, 20.024], [1.518, 2.681, 18.492], [6.451, 9.462, 18.673], [4.769, 8.472, 13.545], [8.043, 8.069, 18.583], [4.658, 10.646, 18.388], [6.382, 8.145, 20.47], [6.731, 9.499, 16.55], [7.827, 5.444, 17.97], [9.812, 5.676, 19.952], [2.946, 9.826, 24.132], [4.709, 8.157, 18.484], [2.944, 3.141, 22.607], [2.966, 4.145, 18.822], [6.443, 8.39, 22.612], [9.924, 9.3, 18.79], [4.694, 6.987, 22.126], [6.464, 2.917, 20.442], [9.945, 9.822, 24.137], [8.193, 9.509, 22.32], [2.943, 1.765, 24.079], [9.958, 2.849, 20.334], [7.72, 5.49, 14.282], [4.696, 0.476, 23.704], [2.971, 9.388, 18.841], [8.261, 1.523, 19.973], [2.944, 7.016, 24.082], [1.194, 9.509, 22.316], [1.197, 6.988, 22.125], [6.501, 0.396, 20.127], [1.194, 4.259, 22.314], [6.444, 3.142, 22.607], [8.195, 0.475, 23.705], [2.942, 4.574, 24.133], [8.192, 6.989, 22.126], [3.046, 5.608, 20.268], [4.693, 1.738, 22.123], [8.194, 5.725, 23.705], [1.196, 1.737, 22.121], [9.944, 3.141, 22.606], [1.365, 5.362, 18.501], [6.445, 4.57, 24.136], [10.031, 5.73, 13.065], [4.694, 5.725, 23.708], [8.195, 1.737, 22.122], [4.217, 5.62, 16.137], [1.195, 5.725, 23.704], [9.945, 7.012, 24.08], [1.144, 1.455, 20.076], [4.694, 4.26, 22.319], [2.95, 8.108, 20.461], [9.944, 8.391, 22.611], [2.951, 0.37, 20.256], [4.697, 9.512, 22.315], [9.944, 1.761, 24.075], [2.604, 4.094, 16.492], [2.945, 8.392, 22.61], [4.7, 1.489, 19.993], [1.195, 0.476, 23.703], [4.603, 5.42, 18.157], [4.693, 6.803, 19.996], [2.785, 6.729, 15.163], [6.444, 9.819, 24.141], [1.152, 10.6, 18.469], [9.945, 4.572, 24.134], [2.992, 2.902, 20.497], [6.391, 4.067, 18.742], [8.352, 10.675, 18.329], [1.184, 6.706, 19.996], [6.445, 1.76, 24.074], [8.195, 4.26, 22.317], [6.441, 7.011, 24.082], [5.128, 4.048, 15.473], [8.707, 1.063, 15.992], [10.189, 5.714, 16.146], [2.836, 9.469, 16.772], [0.963, 8.403, 15.671], [0.996, 4.378, 14.772], [9.181, 7.983, 14.25], [9.95, 4.22, 18.123], [9.919, 0.305, 20.285], [10.85, 10.633, 15.817], [5.63, 7.01, 15.918], [1.733, 2.004, 14.329], [9.933, 8.112, 20.452], [1.22, 8.075, 18.49], [3.148, 7.434, 12.684], [4.76, 9.419, 15.506], [7.994, 2.812, 18.35], [10.41, 2.68, 16.471], [7.982, 6.977, 16.039], [6.372, 5.559, 20.134], [2.008, 1.43, 16.548], [4.308, 1.36, 15.416], [5.41, 2.676, 13.315], [0.964, 7.75, 13.23]]}, "run_times": ["melt and quench of 2 cells with the learned potential PET-MAD, 64 runs (168 atoms): 2,776 to 5,001 s each on 4 vCPUs (AMD EPYC, Intel Xeon).", "r²SCAN relaxation, 127 runs (168 atoms): 162 to 802 s each on 16 vCPUs (AMD EPYC, Intel Xeon).", "HSE06 single point, 4 runs (168 atoms): 509 to 933 s each on 16 vCPUs (AMD EPYC, Intel Xeon)."]}